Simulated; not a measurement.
{"formula": "La2CuZnAl6", "space_group": "P4mm", "property": "relaxed structure and formation energy", "method": {"name": "r²SCAN", "program": "dft", "known_error": "On alloys and other crystals with few anions or none in our tests, it missed measured formation enthalpies by 0.05 eV per atom and volumes by 1.5% on average. Its competing phases and elements may have used one too. Put on one zero, their energies agreed within 0.13 meV per atom in nine of ten, but about one magnetic run in fifty ended in another state."}, "notes": ["A learned potential took the relaxation's first steps, and DFT finished it. No distortion of lower symmetry was looked for, except any that an order of spins or orbitals brings, so the crystal may be unstable against one.", "The hull is built from a list of measured and predicted phases of these elements, in the same method. Most of those were relaxed by a learned potential and then loosely by DFT, which in a few left the potential's cell as it was.", "In our tests the cohesive energies of 22 transition metals missed by 0.4 eV per atom on average, and a compound carries its elements' errors in proportion.", "The states at the Fermi level are averaged over about 0.1 eV.", "A label such as La1 counts that element's sites, in the structure's order.", "The formation energy is relative to double hcp La, fcc Cu, hcp Zn and fcc Al.", "Our list of phases has no other structure of this formula, so none was compared."], "structure": {"cell": {"a": 4.296, "c": 10.793}, "sites": [["La", "1a", 0, 0, 0], ["La", "1b", 0.5, 0.5, 0.4976], ["Cu", "1a", 0, 0, 0.3681], ["Zn", "1b", 0.5, 0.5, 0.8746], ["Al", "1a", 0, 0, 0.5924], ["Al", "1b", 0.5, 0.5, 0.1045], ["Al", "2c", 0.5, 0, 0.2536], ["Al", "2c", 0.5, 0, 0.7442]], "relaxed_in": "r²SCAN", "before_relaxation": {"source": "a guess, made by putting other elements into another crystal's structure, and relaxing or resizing it with learned potentials", "space_group": "P4mm", "cell": {"a": 4.309, "c": 10.674}, "sites": [["La", "1a", 0, 0, 0], ["La", "1b", 0.5, 0.5, 0.4955], ["Cu", "1a", 0, 0, 0.3691], ["Zn", "1b", 0.5, 0.5, 0.8751], ["Al", "1a", 0, 0, 0.596], ["Al", "1b", 0.5, 0.5, 0.1077], ["Al", "2c", 0.5, 0, 0.255], ["Al", "2c", 0.5, 0, 0.7466]]}}, "values": {"formation_energy_eV_per_atom": -0.501, "energy_above_hull_meV_per_atom": 0, "cohesive_energy_eV_per_atom": 3.98, "band_gap_eV": 0.0, "states_at_fermi_level_per_eV_per_atom": 0.19, "unenhanced_sommerfeld_coefficient_mJ_per_K2_per_mol_of_atoms": 0.45, "density_g_per_cm3": 4.74, "volume_Å3_per_atom": 19.92, "magnetic_order": "none", "dimensions_of_bonding": 3, "is_polar": true, "nearest_neighbours_Å": {"Cu–Al": 2.42, "Zn–Al": 2.48, "La–Al": 3.21}, "neighbours": {"La1": "12 Al (4 at 3.24, 4 at 3.48 and 4 at 3.50 Å) and 4 Zn at 3.33 Å", "La2": "12 Al (4 at 3.21, 4 at 3.40 and 4 at 3.42 Å) and 4 Cu at 3.34 Å", "Cu": "5 Al (1 at 2.42 and 4 at 2.48 Å) and 4 La at 3.34 Å", "Zn": "5 Al (1 at 2.48 and 4 at 2.57 Å) and 4 La at 3.33 Å", "Al1": "1 Cu at 2.42 Å, 4 Al at 2.70 Å and 4 La at 3.21 Å", "Al2": "1 Zn at 2.48 Å, 4 Al at 2.68 Å and 4 La at 3.24 Å", "Al3": "2 Cu at 2.48 Å, 6 Al (2 at 2.68 and 4 at 3.04 Å) and 4 La (2 at 3.40 and 2 at 3.48 Å) [distorted cuboctahedron]", "Al4": "2 Zn at 2.57 Å, 6 Al (2 at 2.70 and 4 at 3.04 Å) and 4 La (2 at 3.42 and 2 at 3.50 Å) [distorted cuboctahedron]"}, "lowest_mixture_of_other_formulas": [{"formula": "LaCuAl3", "space_group": "I4mm", "share_of_atoms": 0.5, "formation_energy_eV_per_atom": -0.513, "structure_is_from": "the Materials Project"}, {"formula": "LaZnAl3", "space_group": "I4mm", "share_of_atoms": 0.5, "formation_energy_eV_per_atom": -0.472, "structure_is_from": "Alexandria"}], "energy_above_that_mixture_meV_per_atom": -8}, "notes_on_the_results": {"notes": ["The relaxed crystal is itself among the listed phases, one built by analogy with a form of La₂CuAuAl₆.", "No lower state came from starting with parallel spins."]}, "run_times": {"relaxation_and_ground_state": ["The learned potential PET-MAD, first guess at the structure, which DFT may not use (10 atoms): 14 s on 4 vCPUs (Intel Xeon).", "r²SCAN single point, 5 runs (10 atoms): from 13 s (192 k-points, light settings) to 24 s (192 k-points, spin-polarised, light settings) on 4 vCPUs (AMD EPYC), summing to 1.8 min.", "r²SCAN relaxation (10 atoms, 196 k-points, 5 steps): 13 s on 16 vCPUs (AMD EPYC).", "r²SCAN single point with band energies (10 atoms, 256 k-points, bands at 121 k-points): 11 s on 16 vCPUs (AMD EPYC).", "Together these used 15 vCPU-minutes."]}}